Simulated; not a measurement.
{"formula": "SiO2", "space_group": "P3_221", "property": "point defect", "of": {"defect": "interstitial As"}, "method": {"name": "DD-RSH-CAM supercell at one k-point, with the atoms relaxed from where r²SCAN left them after a search in PBEsol, and corrected for its size", "program": "VASP 6.6.1, with our DFT code for the band gap and the permittivities, and pydefect 0.10.1 for the correction", "known_error": "This sort of defect wasn't checked systematically, but donors' levels deeper than 0.1 eV were 0.4 eV from measured ones on average, and anion vacancies' 0.2 eV; those tests had no relaxation in the hybrid. This method failed a later check on impurities of many sorts, though it would have passed without the cases in Ge. It missed 6 of 24 measured levels, and we allowed at most a fifth. With each missed one put at a band edge, it was off by 19% of the gap on average, and a guess of mid-gap by 28%. That leaves out 82 more, which it hadn't settled or hadn't been run for. Of the 17 in hosts other than Ge it missed 3, and was off by 14%, against that guess's 25%."}, "notes": ["Charges from +3 to −3 were calculated, in a supercell of 72 atoms whose images lie 9.8 Å apart. There, at one mean-value k-point, away from Γ, VASP relaxed 31 defect structures with PBEsol, and then, with r²SCAN, the best at each charge that the defect held. A relaxation stops, often at its first step in the second functional, once it is predicted to gain under 4 meV more in the first or 8 meV in the second, and that gain is counted. One that runs out of steps may have up to 50 meV left. The size correction (after Kumagai and Oba) uses a static permittivity of 4.4 to 4.6 by axis.", "VASP then relaxed the perfect cell and eight of the defect's structures in DD-RSH-CAM, on the same lattice. The perfect cell's atoms moved by up to 0.12 Å, which gained 1.12 eV, and the defect's structures were given the same moves beforehand. The valence-band top is the perfect cell's highest level, moved by r²SCAN's step from its k-point to the true top. The gap of 10.94 eV is DD-RSH-CAM's by our DFT code on r²SCAN's structure, plus the 0.09 eV by which relaxing widened it at the cell's k-point. DD-RSH-CAM's share of exact exchange falls from 100% at short range to 42% at long range, which is the inverse of the crystal's electronic permittivity, and is half way between at 0.3 Å.", "Only its likeliest places were calculated, so a lower one may have been missed.", "The remaining notes are on the crystal's structure and ground state.", "The gap in r²SCAN is typically 20 to 30% too narrow, by our tests."], "caution": "Some of these results are doubtful; see the notes after them.", "values": {"stable_charges": null, "transition_levels": null}, "structure": {"cell": {"a": 4.923, "c": 5.418}, "sites": [["Si", "3a", 0.4693, 0, "2/3"], ["O", "6c", 0.1448, 0.7315, 0.5483]], "relaxed_in": "r²SCAN", "starting_structure": "a measured one from the Crystallography Open Database"}, "ground_state": {"method": "r²SCAN", "program": "our DFT code", "energy_above_hull_meV_per_atom": 0, "magnetic_order": "none"}, "notes_on_the_results": {"notes": ["The defect's levels aren't settled, since at a charge of −3 the whole cell rearranged. Started from the same rearrangement, the perfect supercell gains nothing that matters in PBEsol, so the rearrangement is the defect's own, and reaches too far for this cell. The study goes on without counting those runs of the defect, so none of the numbers below is settled.", "Its levels in DD-RSH-CAM aren't settled, since not every run finished soundly.", "Counting from the valence-band top, the study from r²SCAN's energies, in HSE06's gap of 7.8 eV, has (+3/+2) at 1.17 eV; (+2/+1) at 2.94 eV; (+1/0) at 4.18 eV; (0/−1) at 5.03 eV; (−1/−2) at 6.88 eV. That puts (+3/+2) 6.61 eV, (+2/+1) 4.84 eV, (+1/0) 3.60 eV, (0/−1) 2.75 eV and (−1/−2) 0.90 eV below HSE06's conduction-band bottom.", "These further numbers aren't settled. States at a charge of +3, 0 and −3 aren't counted, since in the hybrid even the atoms far from the defect moved a long way. A state at a charge of −3 isn't counted, since the whole cell rearranged before the hybrid's own relaxation. If they are counted, then by DD-RSH-CAM's own states, at +3, +2, +1, 0, −1, −2 and −3, (+3/+2) lies 3.16 eV above the valence-band top, (+2/+1) lies 4.79 eV above the valence-band top, (+1/0) lies 4.91 eV below the conduction-band bottom, (0/−1) lies 3.47 eV below the conduction-band bottom, (−1/−3) lies 1.79 eV below the conduction-band bottom and the uncounted state at a charge of −3 misses being stable by 0.02 eV.", "No functional gave this defect settled charges or levels, so there are none to compare.", "Across a series of dopants between the atoms in this crystal, r²SCAN and HSE06 agree on the trend of the levels that both give as values. Among 7 dopants, 26 pairs of those levels have the same charges and lie at least 5% of the gap apart in some functional, and both put 26 of these pairs in the same order. That leaves out any level that one of them doesn't settle, on which they may agree less. On whether a dopant can turn positive, negative, both or neither anywhere in the gap, they agree for 8 of the 8 whose stable charges both give. DD-RSH-CAM has too few of those levels to be compared."]}, "run_times": {"this_property": ["Our DFT code, r²SCAN DFPT permittivity and Born charges with their ground state (9 atoms, 5×5×5 k-mesh, further k-points of its own for the field's response): 7 s on 4 vCPUs (AMD EPYC 9R45).", "Our DFT code, RPA@r²SCAN dielectric matrix at one q-point with its ground state (9 atoms, 9 k-points, 1,021 empty bands, 150 eV screening cutoff): 10 s on 16 vCPUs (AMD EPYC).", "Our DFT code, DD-RSH-CAM single point (9 atoms, 4×4×4 k-mesh): 12 s on 16 vCPUs (AMD EPYC).", "Our DFT code, DD-RSH-CAM's screened stand-in single point with band energies (9 atoms, 4×4×4 k-mesh, bands at 3 k-points): 17 s on 16 vCPUs (AMD EPYC).", "Our DFT code, r²SCAN single point (9 atoms, 5×5×5 k-mesh): 3 s on 4 vCPUs (AMD EPYC).", "Our DFT code, HSE06 single point with band energies (9 atoms, 4×4×4 k-mesh, bands at 3 k-points): 11 s on 16 vCPUs (AMD EPYC).", "Our DFT code, r²SCAN single point with band energies (9 atoms, 180 k-points, bands at 4 k-points): 4 s on 4 vCPUs (AMD EPYC).", "Our DFT code, r²SCAN DFPT Γ-point phonons, permittivity and Born charges with their ground state (9 atoms, 5×5×5 k-mesh, further k-points of its own for the field's response): 11 s on 16 vCPUs (AMD EPYC).", "pydefect, finite-size charge corrections, 43 runs: 2 to 4 s each on 4 vCPUs (AMD EPYC), summing to 1.8 min.", "Its runs, timed or not, include those on the perfect crystal, and the semilocal search for the defect's structures."]}}